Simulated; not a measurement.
{"formula": "Pt3Te4", "space_group": "R-3m", "property": "electric field gradients and quadrupole couplings", "method": {"name": "r²SCAN+rVV10", "program": "dft", "known_error": "In our tests on 74 crystals, 83 quadrupole couplings of various elements lay typically 10% from the measured ones, and within 25% four times in five, though small ones can be far off."}, "notes": ["The gradients are for atoms at rest. Vzz is the tensor's principal value of largest size. A site's number counts its element's sites in the structure's order.", "Spin–orbit coupling is left out, which can move the gradients at and beside Pt and Te. In our tests it moved some heavy elements' by next to nothing, and Bi's in Bi₂Se₃ by over half."], "caution": "Some of these results are doubtful; see the notes after them.", "structure": {"cell": {"a": 3.996, "c": 35.966}, "sites": [["Pt", "3a", 0, 0, 0], ["Pt", "6c", 0, 0, 0.1464], ["Te", "6c", 0, 0, 0.2949], ["Te", "6c", 0, 0, 0.4459]], "relaxed_in": "r²SCAN+rVV10", "starting_structure": "a measured one from the Crystallography Open Database"}, "values": {"sites": {"Pt1": {"Vzz_1e21_V_per_m2": null}, "Pt2": {"Vzz_1e21_V_per_m2": null}, "Te1": {"Vzz_1e21_V_per_m2": -2.46, "asymmetry": 0.0, "Vzz_axis": "along c"}, "Te2": {"Vzz_1e21_V_per_m2": -8.26, "asymmetry": 0.0, "Vzz_axis": "along c"}}}, "ground_state": {"method": "r²SCAN+rVV10", "program": "dft", "energy_above_hull_meV_per_atom": 0, "magnetic_order": "none"}, "notes_on_the_results": {"notes": ["In 10²¹ V/m², Vzz comes out as +7.53 (asymmetry 0.00) at Pt1 and +3.15 (asymmetry 0.00) at Pt2. That isn't given as a value, since it's what is left of large parts that cancel, on which our codes have disagreed.", "By Löwdin's projections, Te1's p orbital along the axis of Vzz holds 1.38 electrons, and the two across it 1.37 each on average; Te2's p orbital along the axis of Vzz holds 1.41 electrons, and the two across it 1.33 each on average. These counts move charge from anions to cations, so they compare only between sites with like neighbours, and to about 0.03 electron. So small an imbalance says little about the gradient."]}, "run_times": {"this_property": ["r²SCAN+rVV10 single point with electric field gradients, 2 runs (7 atoms): 8 s (1,250 k-points) and 10 s (2,646 k-points) on 16 vCPUs (AMD EPYC).", "r²SCAN+rVV10 single point (7 atoms, 675 k-points): 14 s on 4 vCPUs (AMD EPYC).", "Together these used 5.7 vCPU-minutes."]}}